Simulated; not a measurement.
{"formula": "VCoSi", "space_group": "Pnma", "property": "surface energy and band edges", "of": {"face": "(2 1 0)", "termination": "Si, with V at 0.18 Å beneath it as cut"}, "method": {"name": "r²SCAN on a slab", "program": "dft", "known_error": "Magnets with a gap are untested, and on ten faces of other crystals ionisation energies were on average 0.8 eV too low in r²SCAN and 0.4 eV off in HSE06, and up to 1.7 and 1.1 too low."}, "notes": ["Those differ slightly, which adds to the error of any difference between the runs, and can by itself fail a check.", "The slab was started in the crystal's magnetic order, and no other was tried at the face.", "The band edges given are the crystal's own.", "The surface stress is rough: in our test on one face of a metal, it went from 0.8 to 1.9 N/m with the mesh and the thickness.", "The moments are sizes, for each element's outermost atoms, however deep those lie. Each is within a sphere whose radius is about 0.4 of its atom's shortest bond, so a change in that bond at the face changes the value by that alone.", "The slab's atoms weren't shaken in DFT, so any distortion that orders the orbitals at the face may have been missed. In our tests with a U on six faces whose ions have a choice of orbitals, shaking lowered two surface energies, by 12 and 23%.", "The slab is bare and stoichiometric. A learned potential (PET-OMat) chose its cut and starting positions, from which r²SCAN relaxed it, with its middle held. A reconstruction may have been missed.", "The remaining notes are on the crystal's structure and ground state.", "r²SCAN can choose the wrong magnetic order, or give one to a crystal that really has none."], "caution": "Some of these results are doubtful; see the notes after them.", "values": {"surface_energy_J_per_m2": 2.49, "ionisation_energy_eV": 4.87, "electron_affinity_eV": 4.75, "work_function_eV": 4.83, "gap_at_face_eV": 0.0, "tensile_surface_stress_averaged_over_directions_N_per_m": 1.5, "outer_atoms_move_out_from_slab_middle_A": {"Si": 0.12}, "moment_within_spheres_of_topmost_atoms_μB": {"V": 1.31}, "their_moment_within_spheres_in_the_crystal_μB": {"V": 1.05}}, "structure": {"cell": {"a": 5.911, "b": 3.584, "c": 6.75}, "sites": [["V", "4c", 0.022, 0.25, 0.184], ["Co", "4c", 0.143, 0.25, 0.5623], ["Si", "4c", 0.2673, 0.25, 0.8811]], "relaxed_in": "r²SCAN", "starting_structure": "a measured one from the Crystallography Open Database", "slab": {"atoms": 96, "thickness_A": 18.2, "surface_cell": {"a": 6.75, "b": 9.29, "gamma": 90.0}}}, "ground_state": {"method": "r²SCAN", "program": "dft", "energy_above_hull_meV_per_atom": 0, "magnetic_order": "antiferromagnetic"}, "notes_on_the_results": {"notes": ["The slab has no gap. That may be because its faces have states of their own, but also because its d or f electrons have filled other orbitals than in the crystal, so all its values are doubtful.", "HSE06 finds no gap in the crystal.", "The cut breaks 19.1 V–Co (2.66 to 2.79 Å), 12.8 Co–Si (2.23 to 2.25 Å), 12.8 V–Si (2.52 to 2.56 Å), 9.6 V–V (3.07 to 3.09 Å) and 3.2 Co–Co (2.60 Å) bonds per nm², for the two new faces together.", "The remaining notes are on the crystal's structure and ground state.", "Calculated moments can open a gap as narrow as this crystal's in one that is really a metal, as r²SCAN's do in TaSe₂, though a real gap may also be wider."]}, "run_times": {"this_property": ["The learned potential PET-OMat, first guess at the structure, which DFT may not use (12 atoms): 13 s on 4 vCPUs (AMD EPYC).", "The learned potential PET-OMat, screening and relaxations of candidate slabs, 3 runs (at most 96 atoms): from 58 s (1 face) to 2.4 min (13 faces) on 16 vCPUs, summing to 4.3 min.", "r²SCAN relaxation in a fixed cell, 7 runs (spin-polarised, cell with vacuum): from 50 s (24 atoms, 28 k-points, 5 steps) to 4.5 min (60 atoms, 24 k-points, 3 steps) on 16 vCPUs (AMD EPYC), summing to 16 min.", "r²SCAN single point, 7 runs (spin-polarised): from 66 s (12 atoms, 1,600 k-points) to 5.3 min (60 atoms, 54 k-points, cell with vacuum) on 16 vCPUs (AMD EPYC), summing to 20 min.", "r²SCAN relaxation in a fixed cell, 2 runs (spin-polarised, cell with vacuum, 4 steps): 58 min (60 atoms, 55 k-points) and 4.9 h (96 atoms, 24 k-points) on 16 vCPUs (AMD EPYC).", "r²SCAN single point (96 atoms, 54 k-points, spin-polarised, cell with vacuum): 53 min on 32 vCPUs (AMD EPYC).", "r²SCAN single point (60 atoms, 112 k-points, spin-polarised, cell with vacuum): 85 min on 16 vCPUs (AMD EPYC).", "HSE06 single point with band energies, 2 runs (12 atoms, 54 k-points, spin-polarised): 15 min (bands at 5 k-points) and 18 min (bands at 8 k-points) on 16 vCPUs (AMD EPYC).", "HSE06 single point (12 atoms, 54 k-points, spin-polarised): 2.4 min on 16 vCPUs (AMD EPYC).", "r²SCAN single point with band energies, 2 runs (12 atoms, bands at 1 k-point, spin-polarised): 14 s (54 k-points) and 25 s (160 k-points) on 4 vCPUs (AMD EPYC).", "Together these used 165 vCPU-hours.", "These runs were for 3 cuts of its faces together."]}}